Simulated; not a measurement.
{"formula": "YNiRu2C", "space_group": "P4/mmm", "property": "Bader charges", "method": {"name": "r²SCAN, with Bader's analysis of the density", "program": "our DFT code", "known_error": "In our tests on over 100 crystals, our DFT code's and VASP's mean charges of an element differed by 0.01 e in the median, and by about 0.3 e at most, in perchlorates, where our DFT code's match a calculation with all the electrons."}, "notes": ["A Bader charge is not an oxidation state: in a salt it's usually smaller, and in an alloy it also counts how the atoms share the space.", "Our own script averages the atoms' charges, and gives any maximum of the density on a bond between two like atoms of a non-metal or metalloid to those atoms.", "Electrons between the atoms, as in an electride, count as an atom's unless the density has a maximum there.", "The remaining notes are on the crystal's structure and ground state.", "r²SCAN can give a metal moments that are too large, or that the real one lacks, and can choose the wrong order."], "structure": {"cell": {"a": 4.153, "c": 3.929}, "sites": [["Y", "1a", 0, 0, 0], ["Ni", "1c", 0.5, 0.5, 0], ["Ru", "2e", 0, 0.5, 0.5], ["C", "1d", 0.5, 0.5, 0.5]], "relaxed_in": "r²SCAN", "starting_structure": "a calculated one from the Alexandria database"}, "values": {"mean_charges_e": {"Y": 1.63, "Ni": 0.02, "Ru": -0.28, "C": -1.09}, "mean_basin_volumes_Å3": {"Y": 13.0, "Ni": 12.4, "Ru": 17.0, "C": 8.5}}, "ground_state": {"method": "r²SCAN", "program": "our DFT code", "energy_above_hull_meV_per_atom": 72, "magnetic_order": "ferromagnetic"}, "run_times": {"this_property": ["Our DFT code, r²SCAN single point with Bader charges (5 atoms, 1,458 k-points, spin-polarised): 46 s on 4 vCPUs (Intel Xeon)."]}}